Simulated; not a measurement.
{"formula": "Sc3Ni3Al", "space_group": "Cmcm", "property": "plasma frequency and Fermi velocity", "method": {"name": "r²SCAN", "program": "The DFT code and BoltzTraP2 26.3.1", "known_error": "In our tests on 28 metals, its plasma frequencies missed the measured ones by 13% in the median and were mostly too high, most of all in the magnets Fe and FeSn, at 1.7 and 2.6 times the measured."}, "notes": ["BoltzTraP2 interpolated the bands from 7920 irreducible k-points. The sums over the Fermi surface are at 300 K, without spin–orbit coupling. The plasma frequency is Drude's, unscreened. All electrons are taken to have one mean free path λ, which isn't calculated. Correlations that make electrons heavier are left out."], "structure": {"cell": {"a": 4.084, "b": 9.132, "c": 12.136}, "sites": [["Sc", "4c", 0, 0.0182, 0.25], ["Sc", "8f", 0, 0.299, 0.1064], ["Ni", "4c", 0, 0.7327, 0.25], ["Ni", "8f", 0, 0.4124, 0.5906], ["Al", "4a", 0, 0, 0]], "relaxed_in": "r²SCAN", "starting_structure": "a calculated one from the Alexandria database"}, "values": {"plasma_frequency_eV": 3.33, "rms_fermi_velocity_1e5_m_per_s": 3.51, "resistivity_times_mean_free_path_1e-16_ohm_m2": 16.8, "lowest_plasma_frequency_eV": 2.15, "highest_plasma_frequency_eV": 4.87, "resistivity_times_mean_free_path_along_best_axis_1e-16_ohm_m2": 8.34, "resistivity_times_mean_free_path_along_worst_axis_1e-16_ohm_m2": 33.9}, "ground_state": {"method": "r²SCAN", "program": "dft", "energy_above_hull_meV_per_atom": 29, "magnetic_order": "none"}, "notes_on_the_results": {"notes": ["The plasma frequency is 4.87 eV along a, 2.23 along c and 2.15 along b, with a root mean square of 3.33. On their own k-mesh, these sums have 0.56 states per eV and atom at the Fermi level.", "The resistivity times λ is 8.34 × 10⁻¹⁶ Ω m² along a, 33.8 along c and 33.9 along b, with a harmonic mean of 16.8."]}, "run_times": {"this_property": ["r²SCAN single point with band energies, 23 runs (14 atoms, 240 k-points): from 15 s (bands at 68 k-points) to 42 s (bands at 880 k-points) on 16 vCPUs (AMD EPYC), summing to 12 min.", "BoltzTraP2, band interpolation and Boltzmann transport, 5 runs (14 atoms, 10 bands): from 3 s (68 irreducible k-points) to 38 s (2,885 irreducible k-points) on 4 vCPUs (AMD EPYC), summing to 58 s.", "BoltzTraP2, band interpolation and Boltzmann transport (14 atoms, 10 bands, 7,920 irreducible k-points): 3.2 min on 32 vCPUs (AMD EPYC).", "Together these used 5.0 vCPU-hours."]}}